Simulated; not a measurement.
{"formula": "CdZn3Se4", "space_group": "P-43m", "property": "Pockels effect", "method": {"name": "r²SCAN perturbation theory for χ⁽²⁾, the Raman tensors, the Born charges and the vibrations at Γ, in a clamped cell at 0 K and at low optical frequency", "program": "The DFT code, with our own scripts for combining those by Veithen, Gonze and Ghosez's formula", "known_error": "The error of these figures isn't known, since our tests against measurement counted no such run."}, "notes": ["A direction in square brackets is a lattice vector's.", "The remaining notes are on the crystal's structure and ground state.", "The gap in r²SCAN is typically 20 to 30% too narrow, by our tests."], "caution": "Some of these results are doubtful; see the notes after them.", "values": {"largest_r_pm_per_V": null, "largest_n3r_pm_per_V": null, "largest_n3r_over_the_permittivity_along_the_field_pm_per_V": null}, "structure": {"cell": {"a": 5.783}, "sites": [["Cd", "1a", 0, 0, 0], ["Zn", "3c", 0, 0.5, 0.5], ["Se", "4e", 0.2615, 0.2615, 0.2615]], "relaxed_in": "r²SCAN", "starting_structure": "a calculated one from the Materials Project"}, "ground_state": {"method": "r²SCAN", "program": "dft", "energy_above_hull_meV_per_atom": 14, "magnetic_order": "none"}, "notes_on_the_results": {"notes": ["This run failed a check, so its figures are only in these notes, as calculated, and aren't given as values. The program's own bound on the numerical error of its third-order response, in r²SCAN, stayed over a quarter of the largest entry on the meshes that were tried.", "The electrons' response keeps r²SCAN's own gap, which is about 1.6 eV on its k-mesh, though a mesh can miss the band edges. The cell is clamped, as above its acoustic resonances, so the part that a piezoelectric strain adds is left out.", "r in pm/V, with its electrons' and its ions' parts in brackets, and x, y and z along a, b and c: r₄₁ = −2.87 (−2.45, −0.42), and symmetry gives the rest.", "The largest coefficient for any polarisation of the light and direction of the field is 3.31 pm/V, for light polarised along [111] and a field along [111]. The clamped permittivity along that field is 9.77.", "Of that coefficient, taken as positive, the electrons give +2.83 pm/V and the ions +0.48. The ions' largest parts come from the vibrations at 194 cm⁻¹ (+0.25 pm/V, with its kinetic energy 65% on Zn and 34% on Se), 56 cm⁻¹ (+0.13 pm/V, with 41% on Cd, 33% on Se and 26% on Zn) and 206 cm⁻¹ (+0.09 pm/V, with 60% on Se and 35% on Zn).", "The electrons' refractive index n at low frequency is 2.546. A field E changes the refractive index n by −n³rE/2.", "The product n³r reaches 54.6 pm/V, for about the same light and field as r.", "The ratio of n³r to the clamped permittivity along the field reaches 5.59 pm/V, for about the same light and field as r.", "The k-points, the basis and the real-space grids leave an error of up to about 43% of the largest entry of χ⁽²⁾ or of the Raman tensors. That is the program's own bound, whose part from the k-points was 2 to 25 times the true error in our tests.", "The remaining notes are on the crystal's structure and ground state.", "Learned potentials relaxed some other structures of this formula and put them higher, and DFT didn't calculate them, so one may still be lower."]}, "run_times": {"this_property": ["r²SCAN DFPT Raman tensors and χ⁽²⁾ with their ground state, 2 runs (8 atoms): 4.7 min (6×6×6 k-mesh, 6×6×6 k-mesh for the field's response in a reduced basis) and 5.6 min (4×4×4 k-mesh, 8×8×8 k-mesh for the field's response in a reduced basis) on 16 vCPUs.", "r²SCAN DFPT Γ-point phonons, permittivity and Born charges with their ground state (8 atoms, 5×5×5 k-mesh, 6×6×6 k-mesh for the field's response in a reduced basis): 17 min on 4 vCPUs (Intel Xeon Platinum 8259CL).", "Together these used 3.9 vCPU-hours."]}}